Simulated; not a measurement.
{"formula": "Sc5Co4In", "space_group": "P4/mmm", "property": "orbital make-up of the electronic states", "method": {"name": "r²SCAN, with Löwdin's projections of the states", "program": "our DFT code", "known_error": "In our tests on 61 crystals, our DFT code and VASP agreed within 0.05 eV on a centre and 1 point on a share nine times in ten, but another choice of orbitals often changes a share by 10 to 60% of itself, and typically moves a centre by 0.1 eV, or by 0.3 for an early metal's d and 0.7 for a metal's p."}, "notes": ["Our DFT code projects the states on free atoms' orbitals, made orthogonal by Löwdin's method, and our own script averages over energy, so counts and shares are approximate.", "A shell's centre is the mean energy of the middle 80% of its filled states, over all its element's atoms, and its marks are the means around their 10% and 90% points. Its count includes its share of the bonds, so a formally empty shell has one too.", "Energies are from the Fermi level, and states are counted down to −12 eV, or −17 for Sc 3d, In 5s and In 5p. A shell may have gaps between its marks, so its centre is a mean and needn't be a level. Weight in a distant band can pull a mark far out, and the centre too.", "Densities of states are of both spins, and are converged to about 5%, except beside narrow peaks and in dips. Those at the Fermi level are averaged over about 0.1 eV, so beside a steep edge they take in its tail.", "The rest of the states lies in shells that aren't named, such as most elements' outer s, or in no orbital, as between the atoms. Most metals' empty p shells aren't projected on, so their neighbours' counts and shares take in part of that weight.", "The d shell of Sc is wide enough to take in part of the neighbours' states, so its weight in the filled states and at the Fermi level can be too high.", "These states are calculated without spin–orbit coupling, which would split In 5p.", "The remaining notes are on the crystal's structure and ground state.", "r²SCAN puts the magnetic metals Cr, Fe and Co too low in energy beside many of their compounds, so one that has been made can seem unstable, most of all where that element is among its competing phases.", "r²SCAN can give a metal moments that are too large, or that the real one lacks, and can choose the wrong order."], "caution": "The crystal's structure or ground state is in some doubt; see the notes after the results.", "structure": {"cell": {"a": 3.186, "c": 16.73}, "sites": [["Sc", "1a", 0, 0, 0], ["Sc", "2g", 0, 0, 0.186], ["Sc", "2g", 0, 0, 0.3705], ["Co", "2h", 0.5, 0.5, 0.0939], ["Co", "2h", 0.5, 0.5, 0.2844], ["In", "1d", 0.5, 0.5, 0.5]], "relaxed_in": "r²SCAN", "starting_structure": "a calculated one from the Alexandria database"}, "values": {"filled_shells": {"Sc 3d": {"electrons_per_atom": 2.0, "centre_eV": -1.68, "lower_mark_eV": -3.4, "upper_mark_eV": -0.5}, "Co 3d": {"electrons_per_atom": 7.9, "centre_eV": -1.75, "lower_mark_eV": -2.9, "upper_mark_eV": -0.8}, "In 5s": {"electrons_per_atom": 1.2, "centre_eV": -5.88, "lower_mark_eV": -8.2, "upper_mark_eV": -2.7}, "In 5p": {"electrons_per_atom": 2.5, "centre_eV": -2.56, "lower_mark_eV": -6.3, "upper_mark_eV": -0.6}}, "states_at_the_fermi_level_per_eV_per_atom": 0.34, "mean_states_per_eV_per_atom_in_ranges_from_the_fermi_level": {"−1.5 to 0 eV": 1.31, "−0.3 to 0 eV": 0.36, "0 to 0.3 eV": 0.34, "0 to 1.5 eV": 0.48}, "shares_at_the_fermi_level_percent": {"Sc 3d": 44, "Co 3d": 17, "In 5p": 7, "the rest": 31}, "states_at_the_fermi_level_per_eV_per_atom_of_its_element": {"Sc 3d": 0.3, "Co 3d": 0.14, "In 5s": 0.016, "In 5p": 0.24}}, "ground_state": {"method": "r²SCAN", "program": "our DFT code", "energy_above_hull_meV_per_atom": 4, "magnetic_order": "ferromagnetic", "kind_of_order_is_decided_in_this_method": false}, "notes_on_the_results": {"notes": ["Within 1.5 eV of the Fermi level the density of states, per eV and atom and averaged over about 0.1 eV, is highest (2.28) at −1.40 eV. It stays above half of that from −2.83 to −0.53 eV, which reaches beyond those 1.5 eV. Within 1.5 eV of the Fermi level it is lowest (0.33) at +0.10 eV.", "The remaining notes are on the crystal's structure and ground state.", "The magnetic order is undecided, since the lowest states are too close to rank with confidence."]}, "run_times": {"this_property": ["Our DFT code, r²SCAN single point with density of states (10 atoms, 363 k-points, 1,764-point k-mesh for the density of states, spin-polarised): 45 s on 16 vCPUs (AMD EPYC)."]}}